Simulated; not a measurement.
{"formula": "Ba2LaBiO6", "space_group": "C2/m", "property": "point defect", "of": {"defect": "Y on Ba's site"}, "method": {"name": "HSE06 supercell at one k-point, with the atoms held where r²SCAN left them after a search in PBEsol, and corrected for its size", "program": "VASP 6.6.1, with our DFT code for the band gap and the permittivities, and pydefect 0.10.1 for the correction", "known_error": "Twenty donors' levels were 0.13 eV from measured ones on average, but the eight deeper than 0.1 eV were 0.3 off and the worst 1.2."}, "notes": ["Charges from +1 to −1 were calculated, in a supercell of 60 atoms whose images lie 10.7 Å apart. There, at one mean-value k-point, away from Γ, VASP relaxed nine defect structures with PBEsol, and then, with r²SCAN, the best at each charge that the defect held. A relaxation stops, often at its first step in the second functional, once it is predicted to gain under 4 meV more in the first or 8 meV in the second, and that gain is counted. One that runs out of steps may have up to 50 meV left. The size correction (after Kumagai and Oba) uses a static permittivity of 19 to 29 by axis.", "In such a compound of Bi, HSE06's gap may be too wide as well as too narrow, and the levels' depths err with it.", "The remaining notes are on the crystal's structure and ground state.", "The gap in r²SCAN is typically 20 to 30% too narrow, by our tests."], "caution": "Some of these results are doubtful; see the notes after them.", "structure": {"cell": {"a": 10.715, "b": 6.205, "c": 6.27, "beta": 125.11}, "sites": [["Ba", "4i", 0.2475, 0, 0.739], ["La", "2a", 0, 0, 0], ["Bi", "2d", 0, 0.5, 0.5], ["O", "4i", 0.266, 0, 0.1887], ["O", "8j", 0.043, 0.2613, 0.3099]], "relaxed_in": "r²SCAN", "starting_structure": "a calculated one from the Materials Project"}, "values": {"host_band_gap_eV": 3.5, "stable_charges": null, "transition_levels": [{"charges": "+1/-1", "above_valence_band_eV": null, "below_conduction_band_eV": null}]}, "ground_state": {"method": "r²SCAN", "program": "our DFT code", "energy_above_hull_meV_per_atom": 0, "magnetic_order": "none"}, "notes_on_the_results": {"notes": ["VASP then ran HSE06 on two of the defect's structures and on the perfect cell, with the atoms held. Those are the states that were stable in r²SCAN or might become so, and the hybrid hasn't tested any other charge. The valence-band top is the perfect cell's highest level, moved by r²SCAN's step from its k-point to the true top, and the gap of 3.5 eV is HSE06's by our DFT code. These values leave out spin–orbit coupling, which narrows the ground state's gap by 0.03 eV.", "The study in r²SCAN has these doubts. At a charge of −1, but for the move of the conduction-band bottom to HSE06's, electrons are bound hardly more deeply than in the perfect crystal, if at all, and may lie on the host. So that charge isn't counted. Whether a charge more negative than 0 is stable isn't known, since that turns on an energy that this method can't give. The hybrid ran only on its structures, so a level beside a charge of −1 isn't settled here either.", "As the Fermi level rises through the gap, the defect's charge seems to go from +1 to −1. (+1/−1) isn't settled: at a charge of 0, the search for a trapped electron found only one that has at most a quarter of its orbital on any one atom, and whose depth this method can't give. Such a carrier can still be a small polaron that one atom shares with its neighbours. By r²SCAN or r²SCAN+rVV10, with the self-interaction taken out, most that we examined had over two thirds of their orbital on seven atoms. Whatever that state's energy, the charges +1 and −1 cross 2.64 eV above the valence-band top and 0.85 eV below the conduction-band bottom, so the donor level is at least that deep. The charge of −1 may not be stable at all, since the state at a charge of 0 may lie lower.", "Counting from the valence-band top, the study from r²SCAN's energies, in the same gap, has (+1/−1) unsettled at 2.74 eV. Not all of that study's levels are settled.", "At a charge of +1, it has 6 O at 2.31 to 3.34 Å, where Ba had 7 O at 2.71 to 3.15 Å (of which 1 O is now 3.40 Å away). At a charge of −1, it has 5 O at 2.19 to 2.37 Å, where Ba had 7 O at 2.71 to 3.15 Å (of which 2 O are now 3.48 Å away).", "This Y has its usual valence at a charge of +1, so at −1 the last electrons may be trapped on the host's atoms beside it. Places off the site weren't searched at a charge of +1, and so small an ion may lie lower at one. Only the nearest neighbours are listed, so longer bonds may be left out."]}, "run_times": {"this_property": ["Our DFT code, r²SCAN single point (10 atoms, 60 k-points): 8 s on 4 vCPUs (AMD EPYC).", "Our DFT code, HSE06 single point with band energies (10 atoms, 60 k-points, bands at 6 k-points): 86 s on 16 vCPUs (AMD EPYC).", "Our DFT code, r²SCAN single point with band energies (10 atoms, 5×5×5 k-mesh, bands at 4 k-points): 12 s on 4 vCPUs (AMD EPYC).", "Our DFT code, r²SCAN DFPT Γ-point phonons, permittivity and Born charges with their ground state (10 atoms, 96 k-points, further k-points of its own for the field's response): 30 s on 16 vCPUs (AMD EPYC).", "pydefect, finite-size charge corrections, 18 runs: 2 to 3 s each on 4 vCPUs, summing to 39 s.", "Its runs, timed or not, include those on the perfect crystal, and the semilocal search for the defect's structures."]}}